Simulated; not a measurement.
{"formula": "MgV3O(PO4)3", "space_group": "P2_1/m", "property": "refractive index and optical absorption", "method": {"name": "r²SCAN+U by independent particles, moved to HSE06's gap, without excitons, local fields, phonons or spin–orbit coupling", "program": "dft", "known_error": "We have no test on magnets, and in our tests on 54 other crystals with direct gaps over 1.2 eV, it missed the refractive index measured below the gap by 3% on average."}, "notes": ["HSE06 can hold up moments and open a false gap in a compound that is really a metal, as many with one d electron or a mixed valence are.", "The onsets share the error of HSE06's gap. In our tests on seven magnetic oxides of Ti or V, HSE06's gap was 0.9 to 2.2 eV wider than the measured one.", "Coordinates of k are in the reciprocal axes of the conventional cell.", "The remaining notes are on the crystal's structure and ground state.", "In our tests on oxides, the gap in r²SCAN with a U missed measured ones by 0.5 eV on average, and was about as often too wide as too narrow.", "r²SCAN+U can choose the wrong magnetic order, or give one to a crystal that really has none."], "caution": "Some of these results are doubtful; see the notes after them.", "structure": {"cell": {"a": 7.492, "b": 6.392, "c": 9.897, "beta": 100.33}, "sites": [["Mg", "2e", 0.3694, 0.25, 0.8058], ["V", "2a", 0, 0, 0], ["V", "2e", 0.3514, 0.25, 0.2049], ["V", "2e", 0.7804, 0.25, 0.4284], ["P", "2e", 0.2182, 0.25, 0.5029], ["P", "2e", 0.6756, 0.25, 0.1027], ["P", "2e", 0.7293, 0.25, 0.7607], ["O", "2e", 0.0257, 0.25, 0.4168], ["O", "2e", 0.1211, 0.25, 0.0962], ["O", "2e", 0.3489, 0.25, 0.4007], ["O", "2e", 0.4831, 0.25, 0.0181], ["O", "2e", 0.6289, 0.25, 0.249], ["O", "2e", 0.7736, 0.25, 0.6173], ["O", "2e", 0.9108, 0.25, 0.8649], ["O", "4f", 0.2162, 0.5483, 0.9088], ["O", "4f", 0.2504, 0.0648, 0.6036], ["O", "4f", 0.3894, 0.5651, 0.2126]], "relaxed_in": "r²SCAN+U (U = 1 eV on V)", "starting_structure": "a calculated one from the Materials Project"}, "values": {"refractive_index_at_long_wavelengths": 1.77, "electronic_permittivity": 3.14, "refractive_index_at_589_nm": 1.81, "refractive_index_at_589_nm_by_polarisation": {"at 18° from c": 1.78, "along b": 1.79, "at 29° from a": 1.85}, "birefringence_at_long_wavelengths": 0.056, "birefringence_at_589_nm": 0.07, "abbe_number": null, "onset_of_direct_absorption_at_1_per_μm_eV": 3.38, "onset_above_band_gap_eV": 0.9, "onset_of_direct_absorption_at_10_per_μm_eV": 5.14, "direct_absorption_at_589_nm_per_μm": 0, "efficiency_of_an_ideal_solar_cell_0.5_μm_thick_by_direct_absorption_percent": 4.2}, "ground_state": {"method": "r²SCAN+U", "program": "dft", "energy_above_hull_meV_per_atom": 60, "magnetic_order": "ferrimagnetic", "kind_of_order_is_decided_in_this_method": false}, "notes_on_the_results": {"notes": ["Every transition is moved up by 1.52 eV, which makes the least direct gap 2.47 eV, as in HSE06. That is also its band gap.", "The transition across r²SCAN+U's least direct gap, at the zone-boundary point k = (0.5, 0, −0.5), is weak: its Kane energy 2|p|²/m is 0.01 eV, as a mean over polarisations. No transition at that point up to 3.0 eV higher has a mean Kane energy of 1 eV.", "Direct absorption that is under 1 per μm, but can still matter in a thick piece, begins at the least direct gap of 2.47 eV.", "Some polarisation reaches 1 per μm at 2.48 eV, but from 2.85 to 3.13 eV none does, and only at 4.75 eV do they all. The first polarisation lies nearly perpendicular to the bc plane and the last at 30° from c, 56° apart. In between, the strongest absorption falls back to 0.00 per μm, at 2.96 eV.", "Up to 9 eV, the mean ε₂, smoothed by 0.1 eV, has peaks of 1.0 at 5.3 eV and 1.5 at 5.7 eV.", "The mean index rises by 0.0216 from 656 to 486 nm, for an Abbe number of 37.3, which doesn't count, since the crystal absorbs at or near those wavelengths.", "Sunlight (AM1.5G) offers 6.5 mA/cm² above the band gap of 2.47 eV, of which a film 500 nm thick on a mirror, with no reflection at its front, absorbs 2.1. With only the radiative loss of a perfect absorber with that gap, a film's efficiency would be 4.2%. That is as uncertain as the absorption near the edge.", "The shift exceeds the gap that it corrects, so the strength of the absorption near the edge is uncertain. Where that absorption is strong, the index is uncertain too, even at long wavelengths. In a magnet one shift for all transitions is crude, and those within an ion's own shell, which colour many such crystals, are missing.", "A weaker band lies below the main absorption, and the onset at 1 per μm may be either's.", "The remaining notes are on the crystal's structure and ground state.", "The magnetic order is undecided, since the lowest states are too close to rank with confidence."]}, "run_times": {"this_property": ["HSE06 single point with band energies (40 atoms, 18 k-points, bands at 7 k-points, spin-polarised): 3.7 min on 16 vCPUs (Intel Xeon).", "r²SCAN+U single point with independent-particle optics (40 atoms, 96 k-points, 48-point k-mesh for the optics, 281 bands, k·p interpolation between the k-points, spin-polarised): 94 s on 16 vCPUs (AMD EPYC).", "r²SCAN+U single point with independent-particle optics (40 atoms, 96 k-points, 1 k-point for the optics, 80 empty bands, spin-polarised): 84 s on 16 vCPUs (AMD EPYC).", "Together these used 1.8 vCPU-hours."]}}